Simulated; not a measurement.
{"title": "The residual resistivity of W2N (fcc metal with ordered N in half of its octahedral holes) with vacancies on sites of W, 12.0 for each 100 of all its sites, which is 18% of its W sites", "composition, at.%": {"W": 62.1, "N": 37.9}, "the perfect crystal": "W2N (fcc metal with ordered N in half of its octahedral holes), I4_1/amd (141)", "series": ["The residual resistivity of W2N (fcc metal with ordered N in half of its octahedral holes) with vacancies on sites of W", "The residual resistivity of W2N (fcc metal with ordered N in half of its octahedral holes) with defects, about 12 for each 100 of all the crystal's sites", "The residual resistivity of nitrides with vacancies on sites of the other element, about 12 for each 100 of all the crystal's sites"], "method": "The Kubo–Greenwood formula, summed by our own script on the levels and velocities of plane-wave PAW DFT in VASP 6.6.1, in r²SCAN, PBEsol and LDA, all on structures that PBEsol relaxed at 520 eV on 2×2×2 k-points. Each method has one self-consistent run on each cell, on 8 other inequivalent k-points, at 400 eV, with a Gaussian smearing of 0.1 eV and the PBE PAW datasets N and W. The runs have no spin, and no moments were tried. A periodic cell conducts perfectly by itself, so each one's conductivity, as a mean over directions, was summed with an added scattering rate η of 0.1 to 0.5 eV (a Lorentzian's half width), and fitted to 1/(ρ + aη) + cη. The result is the cells' mean ρ, and the extrapolation is our own. The atoms are at rest, so it leaves out phonons, as well as grain boundaries, surfaces, spin–orbit coupling and localisation beyond the cell.", "structures found by": "Three supercells of different shapes each had 128 W and 64 N sites. In each, 23 random W atoms were taken out. Each cell was shaken and relaxed on the learned potential PET-MAD, and PBEsol then relaxed its atoms and its cell. The disorder is frozen in, and wasn't annealed. We didn't calculate whether the crystal would hold so much, or would hold it in this form, so a real film may instead have other defects, clusters or a second phase.", "our tests": "We compared about 680 of our results with about 3 defects for each 100 sites, in PBEsol, with the dilute limit by another method and program, which they needn't match exactly. In hosts with ample carriers, about 530 defects with no spin gave a median of 0.99 times that limit, with four fifths between 0.78 and 1.22 times, and all between 0.3 and 2.5. Another 70 weak scatterers, whose limit is under 5 µΩ·cm, gave 0.8 to 2.3 times, and 34 that were run with spin 0.2 to 1.9. In semimetals and other hosts with few carriers, 46 gave 0.1 to 3.3 times. That leaves out the cases that we call unresolved and ten whose guests lay in another place, and no larger amount was compared. The functionals share these errors, so their spread is no bound on them.", "lab check": "This method narrowly passed its lab check on crystals. r²SCAN (or PBEsol, for three with moments) was off by a factor of 1.32 on average, where our limit for passing is 1.35, against the measured residual resistivities of 21 crystals with 2 to 26% of vacancies or solutes. It gave 0.6 to 1.3 times the measured value, but 3.5 times for one nitride whose perfect crystal is unstable. It put in the right order all ten pairs that differ only in amount, and whose measured values differ by over 20%. None had interstitials or exchanged atoms, and none was of NiAl, TiN, Ru, Mo, Rh or Ir.", "doubts": ["Some of these results are doubtful; see the notes after them."], "results": {"r²SCAN": {"the residual resistivity, in µΩ·cm": 201, "the same from each cell alone, µΩ·cm": [198, 190, 215], "the same from η of 0.2 to 0.6 eV, µΩ·cm": 200, "the same for the perfect crystal, which should give zero, µΩ·cm": 2.6, "states at the Fermi level, per eV and atom": 0.39, "the perfect crystal's states there": 0.56}, "PBEsol": {"the residual resistivity, in µΩ·cm": 189, "the same from each cell alone, µΩ·cm": [187, 180, 200], "the same from η of 0.2 to 0.6 eV, µΩ·cm": 188, "the same for the perfect crystal, which should give zero, µΩ·cm": 2.8, "states at the Fermi level, per eV and atom": 0.43, "the perfect crystal's states there": 0.6}, "LDA": {"the residual resistivity, in µΩ·cm": 188, "the same from each cell alone, µΩ·cm": [186, 179, 198], "the same from η of 0.2 to 0.6 eV, µΩ·cm": 187, "the same for the perfect crystal, which should give zero, µΩ·cm": 2.8, "states at the Fermi level, per eV and atom": 0.43, "the perfect crystal's states there": 0.6}}, "the methods' range, as % of their mean": 7, "the resistivity over the number of defects for each 100 of all the sites, µΩ·cm": {"r²SCAN": 17, "PBEsol": 16, "LDA": 16}, "each element's rough share of the states at the Fermi level within the atoms' spheres, in r²SCAN, %": {"W": 92, "N": 8}, "the relaxed cells, in PBEsol": {"density, g/cm³": 15.3, "the perfect crystal's density, g/cm³": 17.8, "swelling over the perfect crystal with as many sites, % by volume (unsure by 0.5 points or more)": -3.8, "the largest principal strain of any cell against the perfect crystal, at equal volumes, % (unsure by up to 2 points)": 1.7, "rms move of the atoms from their sites, Å": 0.16, "shortest and typical distance from an atom of the first element to the nearest of the second, Å": {"N–N": [2.53, 2.79], "N–W": [1.8, 2.04], "W–W": [2.53, 2.68]}}, "the first cell": {"vectors, Å": [[-6.241, -10.412, -3.949], [10.377, -6.238, -3.931], [2.091, -6.268, 11.885]], "atoms, Å": [["N", 2.08, -14.63, -3.71], ["N", 2.11, -12.4, -1.91], ["N", 2.05, -18.76, 3.97], ["N", 2.14, -16.73, 6.02], ["N", 4.14, -16.64, -0.03], ["N", 4.11, -14.57, 1.99], ["N", 6.16, -14.54, -3.88], ["N", 6.18, -12.49, -1.98], ["N", 6.12, -18.78, 4.02], ["N", 6.19, -16.64, 6.05], ["N", -4.19, -12.49, -0.02], ["N", 6.22, -16.65, -1.94], ["N", -2.08, -10.45, -3.92], ["N", -2.05, -8.35, -1.99], ["N", -2.18, -14.58, 3.99], ["N", -2.12, -12.53, 5.86], ["N", 0.06, -12.48, 0.02], ["N", 0.05, -10.38, 1.94], ["N", 2.09, -10.6, -3.92], ["N", 2.12, -8.32, -2.12], ["N", 2.07, -14.65, 3.84], ["N", 2.05, -12.5, 6.03], ["N", 4.09, -12.51, -0.03], ["N", 4.1, -10.42, 2.06], ["N", 6.11, -10.41, -3.82], ["N", 6.19, -8.33, -1.9], ["N", 6.24, -14.61, 3.93], ["N", 6.2, -12.53, 5.93], ["N", 8.42, -12.48, 0.05], ["N", 8.39, -10.44, 1.95], ["N", -2.03, -10.42, 3.99], ["N", 8.38, -14.6, 2.01], ["N", 0.04, -8.28, -0.13], ["N", 0.03, -6.23, 2.03], ["N", 0.02, -12.51, 7.91], ["N", -0.01, -10.38, 9.8], ["N", 2.06, -10.44, 4.28], ["N", 2.06, -8.32, 5.74], ["N", 4.1, -8.35, 0.13], ["N", 4.17, -6.26, 1.96], ["N", 4.16, -12.54, 7.87], ["N", 2.03, -4.12, -2.01], ["N", 6.19, -10.44, 4.02], ["N", 6.19, -8.35, 5.89], ["N", 8.35, -8.36, 0.06], ["N", 2.06, -16.64, -1.92], ["N", 8.28, -12.5, 8.1], ["N", 6.25, -4.02, -1.96], ["N", 10.43, -10.42, 3.92], ["N", 4.14, -18.76, 2.02], ["N", 0.0, -4.08, -0.13], ["N", 0.0, -2.1, 2.12], ["N", 0.01, -8.37, 8.07], ["N", 10.41, -12.4, 6.02], ["N", 2.05, -6.21, 3.88], ["N", 1.97, -4.15, 5.97], ["N", 4.21, -4.18, -0.08], ["N", -2.07, -12.52, -1.92], ["N", 4.08, -8.31, 7.91], ["N", -2.19, -16.68, 5.9], ["N", 0.04, -16.62, 0.03], ["N", 0.03, -14.6, 2.0], ["N", 12.41, -12.47, 7.84], ["N", 4.11, -14.52, -5.87], ["W", 4.06, -14.7, -3.83], ["W", 4.24, -14.5, -0.04], ["W", 2.16, -12.54, -3.83], ["W", 0.09, -12.51, -2.0], ["W", 4.17, -16.66, 2.06], ["W", 6.24, -16.66, 0.18], ["W", 6.27, -16.69, 3.91], ["W", 6.27, -14.54, -1.77], ["W", -2.06, -8.33, 0.1], ["W", -2.05, -8.3, 3.82], ["W", 6.24, -14.57, 1.84], ["W", 4.2, -12.36, -5.84], ["W", -2.07, -12.56, 7.99], ["W", 6.22, -12.44, -4.07], ["W", -4.18, -12.59, 2.05], ["W", -2.04, -12.46, 0.18], ["W", -2.04, -12.53, 3.75], ["W", 6.13, -18.67, 1.99], ["W", -2.03, -10.44, -1.84], ["W", 0.08, -10.53, -3.87], ["W", 0.02, -10.41, -0.14], ["W", -2.05, -10.38, 1.89], ["W", -2.04, -14.62, 6.08], ["W", 0.01, -14.63, 4.08], ["W", -0.01, -14.62, 7.8], ["W", -4.17, -8.31, -2.07], ["W", 0.02, -12.61, 2.02], ["W", 2.07, -12.59, 3.99], ["W", -0.01, -12.59, 5.84], ["W", 2.11, -10.41, -1.95], ["W", 4.19, -10.48, -0.05], ["W", 2.06, -10.34, 2.21], ["W", 2.01, -14.64, 5.95], ["W", 4.12, -14.58, 4.05], ["W", 0.14, -8.36, -2.16], ["W", 4.17, -12.53, 2.12], ["W", 6.24, -12.48, 0.09], ["W", 6.23, -12.53, 3.82], ["W", 4.12, -12.63, 5.83], ["W", 6.23, -10.42, -1.77], ["W", 8.28, -10.39, -3.88], ["W", 8.28, -10.41, -0.12], ["W", 6.23, -10.43, 1.93], ["W", 6.38, -14.65, 6.04], ["W", 8.44, -14.53, 4.13], ["W", 6.19, -8.29, -3.96], ["W", 4.08, -8.29, -1.89], ["W", 8.36, -12.5, 2.16], ["W", 10.42, -12.36, 4.09], ["W", 8.36, -12.49, 5.95], ["W", 8.25, -16.68, 2.2], ["W", 0.1, -10.48, 4.05], ["W", 8.38, -16.64, 6.01], ["W", -0.01, -8.27, 1.94], ["W", 0.12, -8.31, 6.0], ["W", -2.13, -6.23, -1.9], ["W", 2.1, -12.51, 8.07], ["W", -0.02, -6.22, -0.1], ["W", 8.35, -12.48, -2.02], ["W", 4.02, -10.5, 4.16], ["W", 4.15, -10.42, 7.81], ["W", 1.96, -10.46, 9.7], ["W", 4.16, -8.32, 2.18], ["W", 6.21, -8.37, 0.19], ["W", 6.21, -8.34, 3.83], ["W", 4.0, -8.25, 5.82], ["W", 2.1, -6.21, -1.96], ["W", 6.26, -12.46, 8.03], ["W", 4.1, -6.25, -0.16], ["W", 2.07, -6.19, 1.89], ["W", 6.28, -10.43, 6.14], ["W", 8.35, -10.44, 4.02], ["W", 8.23, -10.39, 8.03], ["W", 8.29, -8.36, 2.16], ["W", 4.15, -18.92, -0.04], ["W", 2.13, -18.72, 1.9], ["W", 10.31, -12.47, 7.93], ["W", 8.28, -6.26, -0.05], ["W", 6.25, -6.3, 1.85], ["W", 6.34, -20.86, 3.98], ["W", 2.01, -14.64, -5.87], ["W", 0.0, -4.13, 1.98], ["W", 2.13, -4.17, 0.07], ["W", 2.11, -4.13, 3.84], ["W", 1.96, -8.37, 7.83], ["W", 0.04, -2.01, 0.0], ["W", 8.29, -8.34, -2.02], ["W", 2.03, -6.14, 5.85], ["W", 4.16, -6.2, 4.07], ["W", 4.1, -6.23, 7.75], ["W", 4.12, -4.16, 2.07], ["W", 0.06, -14.55, -3.98], ["W", -2.1, -14.59, 1.94], ["W", 4.21, -8.34, 10.02], ["W", 6.23, -8.26, 7.94], ["W", -2.18, -12.54, -4.04], ["W", -4.19, -12.49, -2.11], ["W", -0.07, -16.61, 2.1], ["W", 2.07, -16.8, 0.17], ["W", 2.04, -16.73, 4.05], ["W", -0.01, -16.69, 5.88], ["W", 4.1, -16.69, -5.82], ["W", -4.2, -10.4, -3.91], ["W", -4.11, -10.44, -0.11], ["W", 4.11, -16.69, -2.1]]}, "notes_on_the_results": {"doubts": ["In our other runs this crystal has imaginary harmonic phonons in PBEsol, though those hadn't converged with their meshes, and the perfect supercell's atoms moved little here. "]}, "run_times": ["relaxations with the learned potential PET-MAD, and not DFT, 4 runs (169 to 192 atoms): 22 to 75 s each on 4 vCPUs (Intel Xeon).", "PBEsol relaxation, in VASP, 5 runs (169 to 192 atoms): 1,908 to 4,252 s each on 32 vCPUs (AMD EPYC, Intel Xeon).", "r²SCAN single point with optical matrix elements, in VASP, 6 runs (169 to 192 atoms): 1,267 to 2,046 s each on 32 vCPUs (AMD EPYC, Intel Xeon).", "PBEsol single point with optical matrix elements, in VASP, 6 runs (169 to 192 atoms): 965 to 1,634 s each on 32 vCPUs (AMD EPYC, Intel Xeon).", "LDA single point with optical matrix elements, in VASP, 6 runs (169 to 192 atoms): 734 to 1,587 s each on 32 vCPUs (AMD EPYC, Intel Xeon)."]}